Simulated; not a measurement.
{"formula": "Sc3In", "space_group": "P6_3/mmc", "property": "relaxed structure and ground state", "method": {"name": "r²SCAN", "program": "VASP 6.6.1", "in_general": "The crystal is relaxed with density functional theory in VASP, a plane-wave PAW code, using r²SCAN, a meta-GGA functional, with spin. DFT starts from a learned potential's guess (PET-MAD or PET-OMat) where that lies near the starting structure, and from the starting structure too where the guess goes far. A few collinear magnetic orders are tried wherever a moment survives, and the relaxation keeps the starting symmetry unless such an order lowers it. All this is at 0 K, for perfectly ordered crystals, without zero-point energy, spin–orbit coupling, a Hubbard U or long-range dispersion forces. VASP gives the energies, forces and stresses, and our own optimiser moves the atoms and the cell, with the stress corrected for the finite cutoff."}, "values": {"volume_Å3_per_atom": 23.14, "density_g_per_cm3": 4.48, "formation_energy_eV_per_atom": -0.381, "cohesive_energy_eV_per_atom": 4.0, "band_gap_eV": 0.0, "magnetic_order": "ferromagnetic", "net_spin_moment_μB_per_formula_unit": 1.87, "largest_atomic_spin_moment_μB": 0.46}, "structure": {"cell": {"a": 6.402, "c": 5.217}, "sites": [["Sc", "6h", 0.8307, 0.6614, 0.25], ["In", "2c", "1/3", "2/3", 0.25]], "relaxed_in": "r²SCAN", "starting_structure": "a measured one from the Crystallography Open Database", "before_relaxation": {"space_group": "P6_3/mmc", "cell": {"a": 6.421, "c": 5.183}, "sites": [["Sc", "6h", 0.833, 0.666, 0.25], ["In", "2c", "1/3", "2/3", 0.25]]}}, "measured": ["Measured at an unlisted temperature: a = 6.421 Å and c = 5.183 Å (Compton and Matthias, Acta Crystallographica 15, 94, 1962; COD 2310365). The relaxed volume is 0.1% larger. In the measured cell, the relaxed fractional coordinates put every atom within 0.03 Å of its measured place."], "notes_on_the_results": {"notes": ["Relaxed Sc₃In: space group P6_3/mmc, 8 atoms in the primitive cell, 23.14 Å³ per atom, 4.48 g/cm³", "Neighbours: Sc has 8 Sc (2 at 3.15, 4 at 3.21 and 2 at 3.25 Å) and 4 In (2 at 3.18 and 2 at 3.20 Å) [anticuboctahedron]. In has 12 Sc (6 at 3.18 and 6 at 3.20 Å) [anticuboctahedron].", "Formation energy: −0.381 eV per atom, from hcp Sc (space group P6_3/mmc, ferromagnetic in r²SCAN, unlike the real metal; the moments lower it by about 40 meV per atom) and tetragonal In (space group I4/mmm).", "Magnetism: ferromagnetic, with a net moment of 1.87 μB per formula unit (μ₀M = 0.235 T). The moments within atomic spheres, whose radii are about 0.4 of each atom's shortest bond and so grow with it, are Sc 0.46, In −0.09 μB.", "This is the lowest state found from 11 collinear starts. On the structure relaxed from parallel spins, rougher runs with fewer k-points give the states these energies in meV per Sc, by the share of Sc–Sc pairs that are opposed: parallel, 0; 1/3 at 3.21 Å and 1/3 at 4.50 Å, +13.0; half at 3.21 Å and half at 4.50 Å (0.3 μB on Sc), +19.1; none at 3.21 Å and half at 4.50 Å (0.3 μB on only 2/3 of the Sc), +24. With each relaxed and with the full k-points, the best other state lies 12.4 meV per Sc higher. The list leaves out the state without moments, which lies at +67.", "Band gap (r²SCAN): none, so it is a metal. The density of states at the Fermi level, averaged over about 0.1 eV, is 0.79 per eV per atom. Its spin polarisation is 79%, in favour of the majority spin."]}, "run_times": {"this_calculation": ["VASP, r²SCAN single point, 9 runs: from 4.2 min (8 atoms, 36 k-points, spin-polarised, light settings) to 52 min (8 atoms, 150 k-points, spin-polarised, light settings) on 4 vCPUs (AMD EPYC), summing to 2.5 h.", "VASP, r²SCAN single point, 7 runs (16 atoms, spin-polarised): from 23 min (108 k-points, light settings) to 2.2 h (144 k-points) on 16 vCPUs, summing to 7.7 h.", "The learned potential PET-OMat, finite-difference Hessian to precondition DFT's relaxation, 3 runs: from 7 s (16 atoms) to 11 s (8 atoms) on 4 vCPUs, summing to 25 s.", "VASP, r²SCAN relaxation, 3 runs (spin-polarised, 4 steps): from 11 min (8 atoms, 150 k-points) to 1.7 h (16 atoms, 60 k-points) on 16 vCPUs (AMD EPYC), summing to 2.9 h.", "VASP, r²SCAN single point with band energies (8 atoms, 288 k-points, bands at 68 k-points, spin-polarised): 13 min on 16 vCPUs (Intel Xeon).", "Together these used 181 vCPU-hours."]}}